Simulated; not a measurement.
{"formula": "HgNiF6", "space_group": "R-3", "property": "spin–orbit splittings at the band edges", "method": {"name": "r²SCAN with spin–orbit coupling", "program": "dft", "known_error": "In our tests on 11 semiconductors with no atom heavier than tellurium, r²SCAN's split-off energies were typically 5% under the measured ones (in Carrier and Wei, arXiv:cond-mat/0403409), while its gaps are usually too narrow, and its spin splittings have had only one test against measurement (Sakano et al., arXiv:1205.3005)."}, "notes": ["The bands, and so the gap, were made self-consistent with spin–orbit coupling, with no atom moved.", "The crystal has an inversion, which with time reversal keeps every level twofold, so no band's spins are split.", "Coordinates of k are in the reciprocal axes of the conventional cell.", "The remaining notes are on the crystal's structure and ground state.", "In a compound of low-spin Fe, Co or Ni without moments, the gap in r²SCAN+U can be too wide as well as too narrow."], "values": {"r²SCAN_gap_without_the_coupling_eV": 1.83, "r²SCAN_gap_with_the_coupling_eV": 1.78, "valence_top_at": "Γ", "conduction_bottom_at": "zone-boundary point k = (0, 0.5, 1)", "valence_spin_splitting_meV": 0, "valence_spin_splitting_coefficient_α_eV_Å": 0, "conduction_spin_splitting_meV": 0, "conduction_spin_splitting_coefficient_α_eV_Å": 0}, "structure": {"cell": {"a": 4.999, "c": 13.951}, "sites": [["Hg", "3a", 0, 0, 0], ["Ni", "3b", 0, 0, 0.5], ["F", "18f", 0.0302, 0.3042, 0.4262]], "relaxed_in": "r²SCAN+U (U = 2.4 eV on Ni)", "starting_structure": "a calculated one, made by putting other elements into a structure from the Materials Project or the Crystallography Open Database and relaxing it with the learned potential PET-OMat"}, "ground_state": {"method": "r²SCAN+U", "program": "dft", "energy_above_hull_meV_per_atom": 0, "magnetic_order": "none"}, "notes_on_the_results": {"notes": ["Without the coupling, neither edge is a threefold level that lies clear of the other bands, so no split-off energy is given."]}, "run_times": {"this_property": ["r²SCAN single point, 2 runs (8 atoms): 5 s (98 k-points) and 11 s (432 k-points) on 4 vCPUs (Intel Xeon).", "r²SCAN single point with band energies, 3 runs (8 atoms, 98 k-points): from 6 s (bands at 19 k-points) to 18 s (bands at 138 k-points) on 4 vCPUs (Intel Xeon), summing to 31 s.", "r²SCAN+SOC single point with band energies (8 atoms, 98 k-points, with a search for the band edges over many further k-points): 6 s on 16 vCPUs (Intel Xeon).", "Together these used 4.7 vCPU-minutes."]}}